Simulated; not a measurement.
{"formula": "K2CaP4O12", "space_group": "I-4", "property": "spin–orbit splittings at the band edges", "method": {"name": "r²SCAN with spin–orbit coupling", "program": "dft", "known_error": "In our tests on 11 semiconductors with no atom heavier than tellurium, r²SCAN's split-off energies were typically 5% under the measured ones (in Carrier and Wei, arXiv:cond-mat/0403409), while its gaps are usually too narrow, and its spin splittings have had only one test against measurement (Sakano et al., arXiv:1205.3005)."}, "notes": ["The bands, and so the gap, were made self-consistent with spin–orbit coupling, with no atom moved.", "Coordinates of k are in the reciprocal axes of the conventional cell.", "The remaining notes are on the crystal's structure and ground state.", "The gap in r²SCAN is typically 20 to 30% too narrow, by our tests."], "values": {"r²SCAN_gap_without_the_coupling_eV": 6.61, "r²SCAN_gap_with_the_coupling_eV": 6.6, "valence_top_at": "zone-boundary point k = (0.5, 0.5, 0.5)", "conduction_bottom_at": "Γ", "valence_spin_splitting_meV": 10, "conduction_spin_splitting_meV": 0, "conduction_spin_splitting_coefficient_α_eV_Å": "under 0.05"}, "structure": {"cell": {"a": 7.352, "c": 9.881}, "sites": [["K", "4e", 0, 0, 0.1726], ["Ca", "2c", 0, 0.5, 0.25], ["P", "8g", 0.1627, 0.2168, 0.5347], ["O", "8g", 0.0513, 0.8056, 0.5701], ["O", "8g", 0.1112, 0.6943, 0.0398], ["O", "8g", 0.1793, 0.7423, 0.3349]], "relaxed_in": "r²SCAN", "starting_structure": "a guess, made by putting other elements into another crystal's structure, and relaxing or resizing it with learned potentials"}, "ground_state": {"method": "r²SCAN", "program": "dft", "energy_above_hull_meV_per_atom": 0, "magnetic_order": "none"}, "notes_on_the_results": {"notes": ["Without the coupling, neither edge is a threefold level that lies clear of the other bands, so no split-off energy is given.", "Spins at the valence edge: the band's two branches lie 9.9 meV apart. The edge is a valley away from the k-points at which time reversal makes them meet, so it has no linear coefficient. Of such points the band comes nearest to the edge at the zone-boundary point k = (0.5, 0, 0.5), 64 meV lower, near which its branches part by 2αk, with α of 0.08 eV Å roughly along [3 −3 −1] and next to nothing across it.", "Spins at the conduction edge: the band's two branches lie within 1 meV of each other. Near Γ they have no splitting that is linear in k, or one with a coefficient under 0.05 eV Å."]}, "run_times": {"this_property": ["r²SCAN+SOC single point with band energies (19 atoms, 45 k-points, with a search for the band edges over many further k-points): 44 s on 16 vCPUs (AMD EPYC)."]}}